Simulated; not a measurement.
{"formula": "Lu2Ru2O7", "space_group": "Fd-3m", "property": "core-level binding energy in X-ray photoemission", "of": {"line": "Lu 4d5/2"}, "method": {"name": "HSE06 without the valence electrons' spin–orbit coupling, with a core electron taken out of one atom in a supercell of 88 atoms, and the valence electrons relaxed (ΔSCF)", "program": "dft", "known_error": "In our tests without moments, this calculation in HSE06 put 15 measured lines of elements past Ti too low by 0.4 to 2.8 eV, so only differences between one element's crystals should be set against measurements."}, "notes": ["The spins were started in the crystal's antiferromagnetic order.", "Counted from the valence band's top, an energy tells as much of that top as of the atom's charge, and a spectrum that is counted from the Fermi level would lie higher.", "The energies are the calculation's own, with no measured line to set their scale. In the supercell, the DFT code's search for a lower state of the electrons was off. Satellites, vibrations and surfaces are left out.", "The remaining notes are on the crystal's structure and ground state.", "r²SCAN can choose the wrong magnetic order, or give one to a crystal that really has none."], "caution": "The crystal's structure or ground state is in some doubt; see the notes after the results.", "structure": {"origin_choice": 2, "cell": {"a": 10.051}, "sites": [["Lu", "16c", 0, 0, 0], ["Ru", "16d", 0.5, 0.5, 0.5], ["O", "8a", 0.125, 0.125, 0.125], ["O", "48f", 0.4111, 0.125, 0.125]], "relaxed_in": "r²SCAN", "starting_structure": "a calculated one from the Materials Project"}, "values": {"binding_energy_from_the_valence_band_top_eV": 189.31, "counted_from": "the valence band's top"}, "ground_state": {"method": "r²SCAN", "program": "dft", "energy_above_hull_meV_per_atom": 0, "magnetic_order": "antiferromagnetic", "kind_of_order_is_decided_in_this_method": false}, "notes_on_the_results": {"notes": ["The same calculation in plain r²SCAN gives 190.99 eV. Part of that difference is the core's own, and alike in all of the element's crystals.", "The hole leaves the supercell charged. The DFT code adds 0.28 eV for its periodic images, with the electrons' permittivity of 7.3 that it gives in PBEsol+U.", "The energies include +0.11 eV, by which a finer search of the k-points moves their zero in the ground state's own functional.", "The remaining notes are on the crystal's structure and ground state.", "The magnetic order is undecided, since the states that were compared may fill their orbitals differently.", "In its magnetic order, a distortion shifts atoms by up to 0.02 Å, which is averaged out in the structure that is given.", "Without a U, the gap in r²SCAN of a compound with moments on an open d shell can be several times too narrow.", "The ground state leaves out spin–orbit coupling, which is strong on Ru, and can change or remove the moments, and with them the order and any gap."]}, "run_times": {"this_property": ["HSE06 single point (44 atoms, 18 k-points, spin-polarised): 2.4 min on 16 vCPUs (AMD EPYC).", "PBEsol+U DFPT permittivity and Born charges with their ground state (44 atoms, 64 k-points, 64-point k-mesh for the field's response in a reduced basis, spin-polarised): 12 min on 32 vCPUs (AMD EPYC).", "pydefect, image-charge correction: 2 s on 4 vCPUs (AMD EPYC).", "HSE06 ΔSCF core-level binding energy from a ground state and a core-hole run (88 atoms, 9 k-points, spin-polarised): 81 min on 32 vCPUs (AMD EPYC).", "r²SCAN single point (44 atoms, 18 k-points, spin-polarised): 44 s on 4 vCPUs (AMD EPYC).", "r²SCAN ΔSCF core-level binding energy from a ground state and a core-hole run (88 atoms, 9 k-points, spin-polarised): 5.3 min on 16 vCPUs (AMD EPYC).", "Together these used 52 vCPU-hours."]}}